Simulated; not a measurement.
{"formula": "SrAu2Al2", "space_group": "I4/mmm", "property": "orbital make-up of the electronic states", "method": {"name": "r²SCAN, with Löwdin's projections of the states", "program": "our DFT code", "known_error": "In our tests on 61 crystals, our DFT code and VASP agreed within 0.05 eV on a centre and 1 point on a share nine times in ten, but another choice of orbitals often changes a share by 10 to 60% of itself, and typically moves a centre by 0.1 eV, or by 0.3 for an early metal's d and 0.7 for a metal's p."}, "notes": ["Our DFT code projects the states on free atoms' orbitals, made orthogonal by Löwdin's method, and our own script averages over energy, so counts and shares are approximate.", "A shell's centre is the mean energy of the middle 80% of its filled states, over all its element's atoms, and its marks are the means around their 10% and 90% points. Its count includes its share of the bonds, so a formally empty shell has one too.", "Energies are from the Fermi level, and states are counted down to −12 eV, or −17 for Al 3p. A shell may have gaps between its marks, so its centre is a mean and needn't be a level. Weight in a distant band can pull a mark far out, and the centre too.", "Densities of states are of both spins, and are converged to about 5%, except beside narrow peaks and in dips. Those at the Fermi level are averaged over about 0.1 eV, so beside a steep edge they take in its tail.", "The rest of the states lies in shells that aren't named, such as most elements' outer s, or in no orbital, as between the atoms. Most metals' empty p shells aren't projected on, so their neighbours' counts and shares take in part of that weight.", "The empty d shell of Sr is projected on for the shares, and not for the counts.", "The d shell of Sr is wide enough to take in part of the neighbours' states, so its weight at the Fermi level can be too high.", "These states are calculated without spin–orbit coupling, which would split Au 5d."], "caution": "The crystal's structure or ground state is in some doubt; see the notes after the results.", "structure": {"cell": {"a": 4.591, "c": 10.326}, "sites": [["Sr", "2a", 0, 0, 0], ["Au", "4d", 0, 0.5, 0.25], ["Al", "4e", 0, 0, 0.3677]], "relaxed_in": "r²SCAN", "starting_structure": "a calculated one from the Open Quantum Materials Database"}, "values": {"filled_shells": {"Au 5d": {"electrons_per_atom": 9.7, "centre_eV": -5.23, "lower_mark_eV": -6.4, "upper_mark_eV": -4.0}, "Al 3p": {"electrons_per_atom": 2.6, "centre_eV": -2.9, "lower_mark_eV": -6.5, "upper_mark_eV": -0.4}}, "states_at_the_fermi_level_per_eV_per_atom": 0.47, "mean_states_per_eV_per_atom_in_ranges_from_the_fermi_level": {"−1.5 to 0 eV": 0.44, "−0.3 to 0 eV": 0.47, "0 to 0.3 eV": 0.46, "0 to 1.5 eV": 0.37}, "shares_at_the_fermi_level_percent": {"Al 3p": 47, "Sr 4d": 26, "Au 5d": 8, "the rest": 18}, "states_at_the_fermi_level_per_eV_per_atom_of_its_element": {"Sr 4d": 0.62, "Au 5d": 0.097, "Al 3p": 0.56}}, "ground_state": {"method": "r²SCAN", "program": "our DFT code", "energy_above_hull_meV_per_atom": 88, "magnetic_order": "none"}, "notes_on_the_results": {"notes": ["Within 1.5 eV of the Fermi level the density of states, per eV and atom and averaged over about 0.1 eV, is highest (0.50) at −0.70 eV. Within 1.5 eV of the Fermi level it is lowest (0.27) at the lower end of that range.", "The remaining notes are on the crystal's structure and ground state.", "The crystal lies 88 meV per atom above another structure of this formula, one from OQMD in space group I4/mmm too but with its atoms arranged differently.", "Another structure of this formula, one from the Materials Project in space group P4/nmm, lies 80 meV per atom below the crystal."]}, "run_times": {"this_property": ["Our DFT code, r²SCAN single point with density of states, 2 runs (5 atoms, 9×9×9 k-mesh, 16×16×16 k-mesh for the density of states): 18 to 25 s each on 4 vCPUs (AMD EPYC).", "Of these, the runs added for the analysis of the shells (methods run: r²SCAN) used 1.7 vCPU-minutes.", "Of these, the runs added for the analysis of the Fermi level (methods run: r²SCAN) used 72 vCPU-seconds.", "A calculation may also rest on runs that weren't added for it."]}}